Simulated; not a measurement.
{"formula": "Ti2V2Al", "space_group": "C2/m", "property": "relaxed structure and formation energy", "method": {"name": "r²SCAN", "program": "dft", "known_error": "On magnetic metals in our tests, it missed measured formation enthalpies by 0.08 eV per atom and volumes by 2% on average. Its competing phases and elements may have used any of our builds. Put on one zero, their energies agreed within 0.13 meV per atom in nine of ten, but about one magnetic run in fifty ended in another state."}, "notes": ["A learned potential took the relaxation's first steps, and DFT finished it. No distortion of lower symmetry was looked for, except any that an order of spins or orbitals brings, so the crystal may be unstable against one.", "The hull is built from a list of measured and predicted phases of these elements, in the same method. Most of those were relaxed by a learned potential and then loosely by DFT, which in a few left the potential's cell as it was.", "In our tests the cohesive energies of 22 transition metals missed by 0.4 eV per atom on average, and a compound carries its elements' errors in proportion.", "The states at the Fermi level are averaged over about 0.1 eV.", "The formation energy is relative to ω-Ti (lower in r²SCAN than its usual form), bcc V and fcc Al.", "r²SCAN can give a metal moments that are too large, or that the real one lacks, and can choose the wrong order."], "structure": {"cell": {"a": 12.976, "b": 4.349, "c": 2.793, "beta": 96.61}, "sites": [["Ti", "4i", 0.3909, 0, 0.5523], ["V", "4i", 0.2041, 0, 0.8318], ["Al", "2a", 0, 0, 0]], "relaxed_in": "r²SCAN", "before_relaxation": {"source": "a calculated one from the Alexandria database", "space_group": "C2/m", "cell": {"a": 13.247, "b": 4.182, "c": 2.766, "beta": 92.43}, "sites": [["Ti", "4i", 0.3929, 0, 0.5169], ["V", "4i", 0.2102, 0, 0.8623], ["Al", "2a", 0, 0, 0]]}}, "values": {"formation_energy_eV_per_atom": -0.167, "energy_above_hull_meV_per_atom": 67, "cohesive_energy_eV_per_atom": 4.63, "band_gap_eV": 0.0, "states_at_fermi_level_per_eV_per_atom": 0.55, "unenhanced_sommerfeld_coefficient_mJ_per_K2_per_mol_of_atoms": 1.29, "density_g_per_cm3": 4.76, "volume_Å3_per_atom": 15.66, "magnetic_order": "antiferromagnetic", "kind_of_order_is_decided_in_this_method": true, "net_moment_μB_per_formula_unit": 0.0, "dimensions_of_bonding": 3, "is_polar": false, "nearest_neighbours_Å": {"V–V": 2.6, "Ti–V": 2.63, "V–Al": 2.74}, "neighbours": {"Ti": "6 V at 2.63 to 3.11 Å, 3 Ti (2 at 2.79 and 1 at 2.88 Å) and 4 Al (2 at 2.81 and 2 at 3.10 Å)", "V": "6 V (2 at 2.60, 2 at 2.79 and 2 at 3.18 Å), 6 Ti at 2.63 to 3.11 Å and 1 Al at 2.74 Å", "Al": "2 V at 2.74 Å, 2 Al at 2.79 Å and 8 Ti (4 at 2.81 and 4 at 3.10 Å)"}, "lowest_mixture_of_other_formulas": [{"formula": "Ti3Al", "space_group": "P6_3/mmc", "share_of_atoms": 0.444, "formation_energy_eV_per_atom": -0.296, "structure_is_from": "the Materials Project"}, {"formula": "V3Al", "space_group": "Fm-3m", "share_of_atoms": 0.356, "formation_energy_eV_per_atom": -0.278, "structure_is_from": "our own calculations"}, {"formula": "TiV2", "space_group": "I4/mmm", "share_of_atoms": 0.2, "formation_energy_eV_per_atom": -0.016, "structure_is_from": "Alexandria"}], "energy_above_that_mixture_meV_per_atom": 67}, "notes_on_the_results": {"notes": ["Another structure of this formula, one built by analogy with a form of Ti₂V₂Rh, in space group I4/mmm, lies 27 meV per atom below the crystal. That structure has a formation energy of −0.194 eV per atom and 15.4 Å³ per atom, and is listed with 5 atoms in its primitive cell. On its own mesh of k-points, that structure's gap is zero in r²SCAN."]}, "run_times": {"relaxation_and_ground_state": ["The learned potential PET-OMat, first guess at the structure, which DFT may not use (5 atoms): 14 s on 4 vCPUs (Intel Xeon).", "r²SCAN single point, 16 runs (5 atoms): from 9 s (480 k-points, spin-polarised, light settings) to 35 s (432 k-points, spin-polarised, light settings) on 4 vCPUs, summing to 6.0 min.", "r²SCAN single point, 25 runs (spin-polarised): from 6 s (10 atoms, 243 k-points, light settings) to 37 s (10 atoms, 576 k-points) on 16 vCPUs, summing to 5.9 min.", "r²SCAN relaxation, 3 runs (spin-polarised): from 21 s (5 atoms, 480 k-points, 6 steps) to 70 s (10 atoms, 280 k-points, 9 steps) on 16 vCPUs (Intel Xeon), summing to 2.0 min.", "r²SCAN single point with band energies (10 atoms, 576 k-points, bands at 396 k-points, spin-polarised): 51 s on 16 vCPUs (Intel Xeon).", "Together these used 2.7 vCPU-hours."]}}